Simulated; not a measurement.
{"formula": "HfZrSbP", "space_group": "P6_3mc", "property": "surface energy and work function", "of": {"face": "(1 0 -1 1)", "terminations": ["Zr, with P at 1.41 Å beneath it as cut", "Sb, with Zr at 0.59 Å and P at 1.33 Å beneath it as cut"]}, "method": {"name": "r²SCAN on a slab", "program": "dft", "known_error": "In our r²SCAN tests, work functions were 0.2 eV too low on average and up to 0.7 (37 faces of 16 crystals), and five elements' mean surface energies within 21% of measurement; compounds' are untested."}, "notes": ["The surface stress is rough: in our test on one face of a metal, it went from 0.8 to 1.9 N/m with the mesh and the thickness.", "The cut isn't flat, but goes round some atoms.", "The slab's two sides differ, so its energy and stress are their means, and any pair of numbers is in the order of the terminations.", "The slab is bare and stoichiometric. A learned potential (PET-OMat) chose its cut and starting positions, from which r²SCAN relaxed it, with its middle held. A reconstruction may have been missed, and no other thickness was tried.", "The values leave out spin–orbit coupling."], "structure": {"cell": {"a": 3.824, "c": 13.214}, "sites": [["Hf", "2b", "1/3", "2/3", 0], ["Zr", "2b", "1/3", "2/3", 0.2946], ["Sb", "2b", "1/3", "2/3", 0.6458], ["P", "2a", 0, 0, 0.3996]], "relaxed_in": "r²SCAN", "starting_structure": "a calculated one from the Open Quantum Materials Database", "slab": {"atoms": 32, "thickness_A": 12.9, "surface_cell": {"a": 3.82, "b": 13.76, "gamma": 82.0}}}, "values": {"mean_surface_energy_J_per_m2": 1.45, "work_function_eV": [3.14, 4.28], "mean_tensile_surface_stress_averaged_over_directions_N_per_m": 0.9, "outer_atoms_move_out_from_slab_middle_A": [{"Zr": -0.56}, {"Sb": 0.13}]}, "ground_state": {"method": "r²SCAN", "program": "dft", "energy_above_hull_meV_per_atom": 0, "magnetic_order": "none"}, "notes_on_the_results": {"notes": ["The cut breaks 7.7 Hf–Zr (3.50 Å), 5.8 Zr–Sb (2.96 Å), 3.8 Hf–P (2.58 Å), 3.8 Hf–Sb (2.93 Å) and 3.8 Zr–P (2.61 Å) bonds per nm², for the two new faces together."]}, "run_times": {"this_property": ["The learned potential PET-OMat, first guess at the structure, which DFT may not use (8 atoms): 9 s on 4 vCPUs (AMD EPYC).", "The learned potential PET-OMat, screening and relaxations of candidate slabs, 3 runs (at most 112 atoms): from 18 s (1 face) to 1.8 min (13 faces) on 16 vCPUs, summing to 3.4 min.", "r²SCAN relaxation in a fixed cell, 3 runs (cell with vacuum): from 55 s (16 atoms, 60 k-points, 6 steps) to 3.7 min (32 atoms, 30 k-points, 6 steps) on 16 vCPUs (Intel Xeon), summing to 6.1 min.", "r²SCAN relaxation in a fixed cell (8 atoms, 100 k-points, cell with vacuum, 5 steps): 33 s on 4 vCPUs (Intel Xeon).", "r²SCAN single point, 4 runs: from 35 s (16 atoms, 135 k-points, cell with vacuum) to 99 s (32 atoms, 75 k-points, cell with vacuum) on 16 vCPUs, summing to 4.2 min.", "r²SCAN single point, 4 runs (8 atoms): from 28 s (225 k-points, cell with vacuum) to 3.6 min (1,260 k-points) on 4 vCPUs (Intel Xeon), summing to 7.5 min.", "Together these used 4.2 vCPU-hours.", "These runs were for 4 cuts of its faces together."]}}